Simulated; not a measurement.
{"material": "amorphous SiO₂/largely crystalline HfO₂ with an oxide layer of 50% Ga and 50% Lu", "family": "dipole layers between amorphous silica and largely crystalline hafnia", "design": {"dopant": "Ga", "codopant": "Lu", "share": 50}, "added_cations_1e14_per_cm2": {"Ga": 3.63, "Lu": 3.63}, "method": "Learned potentials made this structure. NEP89 quenched the two films, and PET-MAD relaxed them, and then, with every mass set to 25 u, melted the middle of the stack at 5000 K, held it at 3200 K for 4.5 ps, cooled it to 1400 K in 9 ps and then to 100 K, and relaxed it. r²SCAN at 500 eV (PAW, Γ point, dipole correction) then relaxed it for up to 12 steps, towards 0.12 eV/Å. Atoms tagged 0 stayed where the potentials put them, and those tagged 2 moved as one body. The undoped stacks' and crystalline oxides' values were calculated beforehand in the DFT code, with the same PAW files. A threshold shift is the vacuum step of a blank, which is the same stack with a layer of HfO₂, less this stack's.", "check_against_measurements": "This method missed its check: for six elements, differences between mean shifts were 0.32 V off, where 0.25 was allowed and predicting no change gives 0.44. That supports a large change's direction, and not its size. The other quantities are unchecked. No measured shift was compared for Ga. No measured shift was compared for Lu.", "limits": "There is no silicon channel, gate metal or fixed charge, and the layer was put at the interface by hand. The potentials have no explicit long-range electrostatics. PET-MAD's energies favour large dipoles more than r²SCAN's do, so it probably exaggerates differences between layers. The slab's free faces can set its gap. The melt's height is fixed by an assumed volume for each oxide, which the added thickness mostly repeats.", "note": "This is one small glass. Its step scatters from glass to glass by 0.6 to 1.2 V, depending on the layer, so only the mean of many is a prediction. A state's shares are as the DFT code divides it among the atoms, and another division would give other shares.", "zero_of_the_shifts": "The blank only adds HfO₂ to HfO₂, which should shift nothing, yet its vacuum step lies 0.26 ± 0.05 V from that of the stack with no layer, for an unknown cause. So the zero of these shifts is unsure by about that much, and those from the blank were mostly more negative than the measured ones.", "threshold_shift_of_all_cells_V": {"mean": 0.022, "standard_error": 0.071, "cells": 127, "mean_from_the_stack_with_no_layer": 0.288}, "r2SCAN": {"vacuum_step_hafnia_less_silica_eV": -1.894, "slab_gap_eV": 3.557, "highest_filled_state_shares": {"O": 0.93, "Si": 0.03, "Hf": 0.0, "Ga": 0.0, "Lu": 0.04}, "lowest_empty_state_shares": {"O": 0.44, "Si": 0.0, "Hf": 0.46, "Ga": 0.07, "Lu": 0.02}, "threshold_shift_V": 0.839, "largest_force_left_eV_per_angstrom": 0.093, "dopants": {"Ga": {"effective_coordination_number": 4.17, "oxygen_bond_angstrom": 1.889, "share_of_its_oxygens_on_Si": 0.12, "share_of_its_oxygens_on_Hf": 0.75}, "Lu": {"effective_coordination_number": 4.87, "oxygen_bond_angstrom": 2.184, "share_of_its_oxygens_on_Si": 0.35, "share_of_its_oxygens_on_Hf": 0.65}}, "Si_O_Si_bridges": 43, "oxygens_on_one_Si": 10, "O_O_bonds": 0}, "structure_from_the_learned_potentials": {"cell_angstrom": [10.5, 10.5, 29.0], "elements": "O Si O O O Si Si Si Si O O Si O O Si O O Si O O O Si O O O O O Si Si Si O O O O O Si O Si O Si O O O Si Si O O O Si Si O O Si O Si O O O O O O Si O O Si O O O O O O Si Hf O O Hf O Hf O Hf O O Hf O Hf O O O O O Hf Hf Hf O O Hf O O O Hf O Hf O Hf O O O O Hf Hf Hf Hf O Hf O O O Hf O O O O O Hf O Hf O O O O Hf O O O O Hf O O O O O Hf O O O O Ga O O O Lu O O O Ga O Lu O Ga O O Lu Ga Lu", "tags": "00010110100001111010110111100011010001011100000110011110100001100101011122221121112222111111222122112222111122111222211221212211111221112122221111111111111111111111", "positions_angstrom": [[9.705, 2.914, 5.315], [5.353, 4.503, 6.726], [2.316, 9.972, 5.84], [6.09, 3.609, 10.644], [0.91, 6.389, 7.656], [9.344, 10.024, 15.993], [5.572, 8.816, 10.946], [0.956, 6.766, 6.056], [2.8, 7.382, 11.315], [6.154, 0.969, 7.921], [7.594, 1.298, 5.753], [10.492, 2.656, 8.465], [0.578, 3.699, 7.37], [7.01, 8.49, 10.247], [4.796, 2.678, 11.045], [1.786, 7.359, 10.04], [2.094, 10.202, 10.406], [9.18, 1.547, 6.092], [5.192, 10.1, 10.11], [6.654, 5.392, 6.347], [0.94, 3.919, 11.801], [2.045, 10.029, 12.053], [1.204, 1.643, 8.843], [0.653, 0.119, 12.573], [9.543, 6.984, 13.189], [5.197, 1.987, 12.433], [8.942, 4.59, 12.052], [7.882, 5.614, 7.352], [3.874, 9.891, 6.376], [2.011, 6.292, 8.841], [5.711, 0.851, 14.751], [6.373, 6.137, 9.967], [5.508, 2.968, 6.209], [2.742, 5.891, 11.937], [10.183, 0.298, 5.742], [0.75, 9.684, 6.305], [4.953, 0.424, 5.674], [7.596, 7.148, 9.619], [9.308, 1.839, 7.69], [2.289, 4.538, 11.169], [10.047, 0.091, 10.187], [3.47, 3.512, 11.404], [0.666, 5.363, 5.233], [6.073, 1.426, 6.356], [3.725, 6.947, 6.539], [9.153, 5.271, 6.508], [5.13, 4.514, 8.347], [2.096, 4.847, 9.57], [9.946, 3.449, 11.389], [10.303, 4.247, 6.049], [4.221, 5.457, 6.081], [9.899, 3.397, 9.772], [0.929, 0.093, 9.314], [8.6, 10.021, 12.377], [6.306, 4.628, 9.438], [3.804, 10.355, 7.941], [9.492, 2.026, 11.967], [2.442, 7.147, 5.603], [4.506, 8.368, 6.302], [0.769, 9.697, 7.939], [0.193, 8.203, 5.839], [8.799, 6.26, 11.982], [7.26, 6.492, 12.56], [7.91, 7.113, 8.003], [4.909, 0.551, 8.89], [2.219, 8.43, 12.383], [7.689, 4.542, 8.573], [4.417, 1.874, 9.69], [3.37, 6.848, 8.135], [4.326, 7.773, 10.909], [8.952, 6.737, 10.435], [9.752, 0.41, 11.786], [0.981, 6.482, 23.328], [0.972, 2.48, 21.76], [0.98, 5.005, 21.944], [4.479, 1.228, 23.341], [3.449, 5.244, 16.534], [1.03, 8.238, 19.518], [2.73, 5.331, 23.76], [0.431, 1.811, 19.072], [3.711, 10.138, 15.941], [9.102, 10.302, 17.569], [6.228, 3.891, 22.234], [6.23, 0.079, 23.767], [0.977, 1.224, 23.34], [7.976, 10.258, 21.946], [6.25, 3.605, 20.218], [2.889, 8.82, 20.15], [2.43, 6.327, 19.332], [8.434, 8.714, 15.557], [2.686, 3.433, 17.337], [1.955, 10.249, 16.998], [7.979, 6.48, 23.331], [4.475, 7.728, 21.753], [0.979, 10.26, 21.939], [8.051, 2.91, 19.556], [2.727, 2.521, 23.715], [7.974, 2.481, 21.755], [3.941, 1.02, 18.3], [5.316, 0.92, 16.819], [6.231, 7.771, 23.708], [7.978, 1.229, 23.339], [4.48, 10.256, 21.952], [2.729, 3.889, 22.239], [9.929, 3.715, 20.123], [4.793, 7.435, 17.677], [1.429, 1.786, 17.213], [10.239, 6.425, 19.315], [6.228, 9.143, 22.236], [9.728, 9.145, 22.225], [6.643, 7.965, 16.616], [4.663, 9.844, 14.067], [7.972, 4.896, 18.713], [4.479, 6.476, 23.336], [2.722, 7.774, 23.706], [9.721, 2.525, 23.716], [7.974, 7.731, 21.746], [4.864, 2.208, 19.676], [2.03, 3.264, 19.453], [9.73, 5.336, 23.758], [4.478, 5.004, 21.945], [5.889, 4.079, 14.491], [9.729, 7.776, 23.696], [4.776, 7.836, 19.706], [4.475, 2.477, 21.755], [2.727, 9.142, 22.231], [4.038, 2.656, 15.845], [9.166, 1.129, 19.807], [4.46, 3.633, 18.358], [6.617, 1.297, 19.235], [8.053, 6.632, 19.811], [9.73, 0.081, 23.756], [6.229, 5.329, 23.759], [9.589, 8.917, 20.107], [1.112, 10.371, 18.902], [7.96, 10.022, 19.133], [2.724, 0.079, 23.759], [6.176, 9.185, 20.114], [7.978, 5.008, 21.943], [0.981, 7.73, 21.742], [6.226, 2.522, 23.71], [9.727, 3.893, 22.239], [6.1, 6.436, 20.041], [0.455, 9.87, 15.81], [8.926, 3.922, 15.408], [1.875, 8.197, 17.565], [5.024, 2.525, 14.158], [5.83, 9.196, 12.49], [7.173, 6.004, 16.096], [6.439, 9.885, 17.369], [7.798, 8.496, 13.456], [8.803, 0.841, 15.218], [5.81, 8.35, 14.866], [3.254, 0.14, 12.91], [1.011, 4.998, 19.442], [9.343, 2.748, 17.807], [7.642, 5.056, 14.158], [6.682, 2.516, 16.797], [2.996, 6.694, 17.534], [7.838, 7.9, 18.349], [1.004, 4.668, 17.518], [9.431, 4.953, 17.183], [8.456, 2.304, 16.174], [5.565, 4.462, 16.622]]}, "structure_after_r2SCAN": {"cell_angstrom": [10.5, 10.5, 29.0], "elements": "O Si O O O Si Si Si Si O O Si O O Si O O Si O O O Si O O O O O Si Si Si O O O O O Si O Si O Si O O O Si Si O O O Si Si O O Si O Si O O O O O O Si O O Si O O O O O O Si Hf O O Hf O Hf O Hf O O Hf O Hf O O O O O Hf Hf Hf O O Hf O O O Hf O Hf O Hf O O O O Hf Hf Hf Hf O Hf O O O Hf O O O O O Hf O Hf O O O O Hf O O O O Hf O O O O O Hf O O O O Ga O O O Lu O O O Ga O Lu O Ga O O Lu Ga Lu", "tags": "00010110100001111010110111100011010001011100000110011110100001100101011122221121112222111111222122112222111122111222211221212211111221112122221111111111111111111111", "positions_angstrom": [[9.705, 2.914, 5.315], [5.353, 4.503, 6.726], [2.316, 9.972, 5.84], [6.266, 3.443, 10.555], [0.91, 6.389, 7.656], [9.719, 9.732, 15.932], [5.569, 8.757, 10.892], [0.956, 6.766, 6.056], [2.755, 7.388, 11.3], [6.154, 0.969, 7.921], [7.594, 1.298, 5.753], [10.492, 2.656, 8.465], [0.578, 3.699, 7.37], [7.014, 8.425, 10.22], [4.912, 2.642, 11.008], [1.743, 7.359, 10.028], [2.114, 10.213, 10.427], [9.18, 1.547, 6.092], [5.227, 10.087, 10.104], [6.654, 5.392, 6.347], [1.225, 3.656, 11.73], [2.08, 10.034, 12.082], [1.204, 1.643, 8.843], [0.686, 0.151, 12.581], [9.836, 7.403, 12.798], [5.228, 1.859, 12.358], [9.382, 4.702, 12.118], [7.882, 5.614, 7.352], [3.874, 9.891, 6.376], [2.011, 6.292, 8.841], [5.947, 0.574, 14.617], [6.385, 6.062, 10.04], [5.508, 2.968, 6.209], [2.664, 5.909, 11.956], [10.183, 0.298, 5.742], [0.75, 9.684, 6.305], [4.953, 0.424, 5.674], [7.599, 7.074, 9.616], [9.308, 1.839, 7.69], [2.448, 4.528, 11.141], [10.068, 0.126, 10.2], [3.798, 3.738, 11.353], [0.666, 5.363, 5.233], [6.073, 1.426, 6.356], [3.725, 6.947, 6.539], [9.153, 5.271, 6.508], [5.13, 4.514, 8.347], [2.157, 4.853, 9.565], [10.163, 3.442, 11.382], [10.303, 4.247, 6.049], [4.221, 5.457, 6.081], [9.963, 3.439, 9.779], [0.946, 0.093, 9.321], [8.555, 10.176, 12.359], [6.323, 4.576, 9.434], [3.804, 10.355, 7.941], [9.565, 2.092, 11.996], [2.442, 7.147, 5.603], [4.506, 8.368, 6.302], [0.769, 9.697, 7.939], [0.193, 8.203, 5.839], [9.055, 6.345, 11.933], [7.584, 6.397, 12.687], [7.91, 7.113, 8.003], [4.909, 0.551, 8.89], [2.214, 8.428, 12.385], [7.689, 4.542, 8.573], [4.385, 1.858, 9.692], [3.37, 6.848, 8.135], [4.282, 7.758, 10.858], [8.979, 6.636, 10.343], [9.784, 0.466, 11.792], [1.545, 6.077, 23.333], [1.536, 2.075, 21.765], [1.544, 4.6, 21.949], [5.043, 0.823, 23.345], [3.884, 4.892, 16.541], [1.56, 7.851, 19.534], [3.294, 4.926, 23.765], [1.002, 1.442, 19.163], [4.003, 9.864, 15.973], [9.551, 9.965, 17.521], [6.792, 3.486, 22.239], [6.795, -0.325, 23.771], [1.541, 0.82, 23.344], [8.541, 9.854, 21.95], [6.82, 3.296, 20.226], [3.435, 8.435, 20.155], [2.942, 5.974, 19.332], [8.752, 8.478, 15.471], [3.242, 3.032, 17.399], [2.255, 9.87, 16.975], [8.543, 6.076, 23.335], [5.039, 7.324, 21.757], [1.543, 9.855, 21.943], [8.6, 2.569, 19.558], [3.291, 2.117, 23.719], [8.538, 2.076, 21.759], [4.449, 0.904, 18.239], [5.712, 0.589, 16.716], [6.795, 7.366, 23.713], [8.542, 0.825, 23.343], [5.044, 9.851, 21.956], [3.293, 3.485, 22.243], [10.525, 3.319, 20.111], [5.232, 7.118, 17.675], [1.893, 1.412, 17.299], [10.786, 6.055, 19.321], [6.792, 8.738, 22.241], [10.292, 8.741, 22.229], [7.023, 7.712, 16.545], [4.77, 9.622, 14.034], [8.548, 4.587, 18.73], [5.043, 6.071, 23.34], [3.286, 7.369, 23.71], [10.285, 2.121, 23.721], [8.538, 7.326, 21.75], [5.423, 1.965, 19.658], [2.658, 2.901, 19.558], [10.294, 4.931, 23.763], [5.042, 4.6, 21.95], [6.254, 3.768, 14.424], [10.293, 7.372, 23.7], [5.326, 7.452, 19.707], [5.039, 2.072, 21.76], [3.291, 8.737, 22.235], [4.422, 2.359, 15.82], [9.716, 0.767, 19.793], [5.017, 3.424, 18.375], [7.174, 0.99, 19.267], [8.618, 6.379, 19.75], [10.294, -0.323, 23.761], [6.793, 4.925, 23.763], [10.078, 8.497, 20.091], [1.602, 9.977, 18.942], [8.443, 9.709, 19.109], [3.288, -0.326, 23.764], [6.728, 8.813, 20.12], [8.542, 4.604, 21.948], [1.545, 7.326, 21.746], [6.79, 2.117, 23.714], [10.291, 3.488, 22.244], [6.67, 6.095, 20.028], [0.819, 9.517, 15.71], [9.274, 3.686, 15.401], [2.286, 7.817, 17.547], [5.289, 2.276, 14.102], [5.883, 9.016, 12.451], [7.426, 5.768, 15.991], [6.84, 9.615, 17.387], [7.965, 8.52, 13.387], [9.191, 0.569, 15.188], [6.08, 8.254, 14.884], [3.323, 0.045, 12.981], [1.559, 4.616, 19.488], [9.768, 2.404, 17.768], [7.967, 4.804, 14.1], [7.056, 2.181, 16.73], [3.465, 6.348, 17.531], [8.299, 7.588, 18.252], [1.528, 4.203, 17.598], [9.999, 4.538, 17.215], [8.834, 2.033, 16.141], [5.992, 4.195, 16.566]]}, "run_times": ["melt and quench of 2 cells with the learned potential PET-MAD, 64 runs (164 atoms): 2,019 to 6,539 s each on 4 vCPUs (AMD EPYC, Intel Xeon).", "r²SCAN relaxation, 128 runs (164 atoms): 152 to 1,283 s each on 16 vCPUs (AMD EPYC, Intel Xeon).", "HSE06 single point, 3 runs (164 atoms): 629 to 732 s each on 16 vCPUs (AMD EPYC)."]}